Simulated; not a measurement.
{"formula": "Fe2Al4Si5O18", "space_group": "Cccm", "property": "electronic permittivity and Born charges", "method": {"name": "HSE06 perturbation theory, with the ions held, on the structure from r²SCAN+U (U = 2.5 eV on Fe), in its magnetic order", "program": "dft", "known_error": "In our tests of HSE06 on 15 magnetic insulators, beside four in which it gave no value or didn't finish, the electronic permittivity was typically 6% from the measured one, and no crystal's mean error was much over 10%, except in two compounds of Eu, whose values were 20 and 51% too high."}, "notes": ["The indices and the reflectance, at normal incidence, hold well below the gap and above the vibrations, and the polarisability is by Clausius and Mossotti's relation. A single permittivity is a mean over directions, and the single index and the reflectance follow from the mean electronic permittivity. The principal indices are listed lowest first, and the birefringence is their spread.", "Tensors have x along a and y in the plane of a and b, and a Born tensor is that of the atom at its site's listed position, with a row for each direction of the field. An element's sites are numbered in the structure's order.", "The remaining notes are on the crystal's structure and ground state.", "In our tests on oxides, the gap in r²SCAN with a U missed measured ones by 0.5 eV on average, and was about as often too wide as too narrow.", "r²SCAN+U can choose the wrong magnetic order, or give one to a crystal that really has none."], "caution": "Some of these results are doubtful; see the notes after them.", "structure": {"cell": {"a": 9.861, "b": 17.274, "c": 9.303}, "sites": [["Fe", "8h", 0, 0.1632, 0.25], ["Al", "8k", 0.25, 0.25, 0.2497], ["Al", "8l", 0.193, 0.0498, 0], ["Si", "4a", 0, 0, 0.25], ["Si", "8l", 0.0793, 0.3097, 0], ["Si", "8l", 0.2334, 0.6346, 0], ["O", "8l", 0.0759, 0.6618, 0], ["O", "8l", 0.1867, 0.3784, 0], ["O", "8l", 0.2488, 0.5435, 0], ["O", "16m", 0.0851, 0.061, 0.1516], ["O", "16m", 0.1041, 0.2553, 0.1421], ["O", "16m", 0.1964, 0.1731, 0.3575]], "relaxed_in": "r²SCAN+U (U = 2.5 eV on Fe)", "starting_structure": "a measured one from the Crystallography Open Database"}, "values": {"electronic_permittivity": 2.38, "refractive_index": 1.54, "principal_refractive_indices": [1.534, 1.544, 1.551], "birefringence": 0.016, "reflectance_below_the_gap": 0.046, "electronic_polarisability_Å3_per_formula_unit": 29.8, "electronic_permittivity_tensor": [[2.38, 0, 0], [0, 2.41, 0], [0, 0, 2.35]], "born_charges_e": [{"site": "Fe", "mean": 2.19, "tensor": [[2.26, 0, 0.02], [0, 2.51, 0], [0.04, 0, 1.81]]}, {"site": "Al1", "mean": 2.61, "tensor": [[2.76, 0.34, 0], [0.36, 2.33, 0], [0, 0, 2.76]]}, {"site": "Al2", "mean": 2.84, "tensor": [[2.64, 0.29, 0], [0.28, 3.17, 0], [0, 0, 2.72]]}, {"site": "Si1", "mean": 2.98, "tensor": [[2.41, 0, 0], [0, 3.56, 0], [0, 0, 2.96]]}, {"site": "Si2", "mean": 3.35, "tensor": [[3.81, 0.04, 0], [0.03, 2.95, 0], [0, 0, 3.27]]}, {"site": "Si3", "mean": 3.32, "tensor": [[3.28, -0.42, 0], [-0.34, 3.43, 0], [0, 0, 3.24]]}, {"site": "O1", "mean": -1.84, "tensor": [[-3.21, 0.62, 0], [0.63, -1.21, 0], [0, 0, -1.11]]}, {"site": "O2", "mean": -1.78, "tensor": [[-1.99, -0.96, 0], [-0.9, -2.14, 0], [0, 0, -1.21]]}, {"site": "O3", "mean": -1.73, "tensor": [[-1.22, 0.44, 0], [0.4, -2.8, 0], [0, 0, -1.16]]}, {"site": "O4", "mean": -1.72, "tensor": [[-1.42, -0.18, 0.54], [-0.13, -1.91, 0.06], [0.64, 0.05, -1.83]]}, {"site": "O5", "mean": -1.77, "tensor": [[-1.72, -0.13, -0.2], [-0.09, -1.53, 0.58], [-0.2, 0.71, -2.06]]}, {"site": "O6", "mean": -1.74, "tensor": [[-1.63, -0.1, -0.43], [-0.16, -1.58, 0.44], [-0.49, 0.53, -2.01]]}]}, "measured": ["Measured: refractive index 1.57 (sekaninaite, orthorhombic, at 589 nm)."], "ground_state": {"method": "r²SCAN+U", "program": "dft", "energy_above_hull_meV_per_atom": 6, "magnetic_order": "antiferromagnetic", "kind_of_order_is_decided_in_this_method": false}, "notes_on_the_results": {"notes": ["The structure's stability wasn't tested in HSE06. In r²SCAN+U a vibration at Γ is imaginary, at 42i cm⁻¹.", "The remaining notes are on the crystal's structure and ground state.", "The magnetic order is undecided, since the lowest states are too close to rank with confidence.", "The gap depends on the order: in r²SCAN+U and on the same k-points, another state, with a net moment of 4.0 μB per formula unit, has a gap that is 0.16 eV narrower."]}, "run_times": {"this_property": ["HSE06 single point (58 atoms, 6 k-points, spin-polarised): 26 min on 16 vCPUs (AMD EPYC).", "HSE06 DFPT permittivity and Born charges with their ground state (58 atoms, 6 k-points, spin-polarised): 57 min on 32 vCPUs (AMD EPYC).", "Together these used 37 vCPU-hours."]}}